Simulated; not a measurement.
{"formula": "Ca2LaPtO6", "space_group": "P2_1/c", "property": "magnetic moments under pressure", "method": {"name": "r²SCAN, from cells of slightly less and more volume with the shape and atoms relaxed, at 0 K", "program": "dft", "known_error": "In our tests of r²SCAN on three strongly magnetic metals, the net moment's fall with pressure was within 12% of the measured one in two of them, but three times too small in YFe₂, and in 29 crystals whose d ln m/d ln V was 1 or more, another meta-GGA found no magnetic order in half, and typically differed by a factor of two in the rest."}, "notes": ["The values leave out spin–orbit coupling.", "The remaining notes are on the crystal's structure and ground state.", "Without a U, r²SCAN can turn an insulating oxide or halide with moments into a metal.", "The magnetic orders were compared without spin–orbit coupling, which is strong on Pt, and can change which is lowest.", "r²SCAN can give a metal moments that are too large, or that the real one lacks, and can choose the wrong order."], "caution": "The crystal's structure or ground state is in some doubt; see the notes after the results.", "values": {"log_moment_slope_with_log_volume": 0.09, "hydrostatic_bulk_modulus_GPa": 132}, "structure": {"cell": {"a": 5.668, "b": 5.923, "c": 9.877, "beta": 124.12}, "sites": [["Ca", "4e", 0.2699, 0.0574, 0.7464], ["La", "2a", 0, 0, 0], ["Pt", "2d", 0.5, 0, 0.5], ["O", "4e", 0.1512, 0.0614, 0.2787], ["O", "4e", 0.2813, 0.6843, 0.0624], ["O", "4e", 0.4094, 0.2261, 0.078]], "relaxed_in": "r²SCAN", "starting_structure": "a calculated one from the Alexandria database"}, "ground_state": {"method": "r²SCAN", "program": "dft", "energy_above_hull_meV_per_atom": 111, "magnetic_order": "ferromagnetic"}, "notes_on_the_results": {"notes": ["With 2% less and more volume (steps of 0.02 in ln V), and the shape and atoms relaxed, in the same magnetic order, the pressure changes by +2.75 and −2.53 GPa, which is a bulk modulus of 132 GPa. Each 1% of volume changes a by 0.39%, b by 0.18% and c by 0.33%, and the angles too.", "The integral of the spin density's size, which is 0.11 μB per atom, changes by −0.19% when squeezed and by +0.18% when stretched, so d ln m/d ln V is 0.09. The net moment doesn't change.", "The remaining notes are on the crystal's structure and ground state.", "Spin–orbit coupling takes the ground state's density of states at the Fermi level from 0.33 to 0.51 per eV per atom. So large a change may come from a sharp peak, and is then unreliable.", "Spin–orbit coupling takes the ground state's largest spin moment from 0.35 to 0.21 μB."]}, "run_times": {"this_property": ["r²SCAN relaxation in a fixed cell, 9 runs (20 atoms, 336 k-points, spin-polarised): from 40 s (3 steps) to 2.0 min (5 steps) on 16 vCPUs, summing to 11 min."]}}